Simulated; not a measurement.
{"formula": "UNb2O7", "space_group": "Cmcm", "property": "electric field gradients and quadrupole couplings", "method": {"name": "r²SCAN+U (U = 1 eV on uranium)", "program": "dft", "known_error": "In our tests on 74 crystals, none a known magnet or with a U, 83 quadrupole couplings lay typically 10% from the measured ones, but small ones can be far off, and in four salts with nearly degenerate d orbitals Fe's Mössbauer splittings were mostly 1.6 to 3 times too large."}, "notes": ["The gradients are for atoms at rest. Vzz is the tensor's principal value of largest size. A coupling is the size of eQVzz/h, for the isotope's tabulated quadrupole moment Q (Stone, IAEA, INDC(NDS)-0833, 2021). A site's number counts its element's sites in the structure's order.", "Spin–orbit coupling is left out, which can move the gradients at and beside U. In our tests it moved some heavy elements' by next to nothing, and Bi's in Bi₂Se₃ by over half.", "The gradients are those of the magnetic state, whose order, uneven filling of the orbitals or slight distortion can give a site a gradient or an asymmetry that the structure's symmetry forbids. Where it makes a site's atoms differ, the largest is given. An NQR line leaves out the hyperfine field of that order, which would split it.", "The remaining notes are on the crystal's structure and ground state.", "The ground state's moments on uranium are the spins alone, without the orbital moments that spin–orbit coupling brings. The real moments on uranium, and their order, may be quite different, or they may vanish.", "r²SCAN+U can choose the wrong magnetic order, or give one to a crystal that really has none."], "caution": "The crystal's structure or ground state is in some doubt; see the notes after the results.", "values": {"sites": {"U": {"Vzz_1e21_V_per_m2": null}, "Nb1": {"Vzz_1e21_V_per_m2": -12.9, "asymmetry": 0.56, "Vzz_axis": "along c (towards a neighbouring O)", "isotope": "93Nb", "quadrupole_coupling_size_MHz": 99.5, "highest_NQR_line_MHz": 16.2}, "Nb2": {"Vzz_1e21_V_per_m2": 7.74, "asymmetry": 0.4, "Vzz_axis": "along b", "isotope": "93Nb", "quadrupole_coupling_size_MHz": 59.9, "highest_NQR_line_MHz": 9.85}, "O1": {"Vzz_1e21_V_per_m2": -1.53, "asymmetry": 0.44, "isotope": "17O", "quadrupole_coupling_size_MHz": 0.945, "highest_NQR_line_MHz": 0.274}, "O2": {"Vzz_1e21_V_per_m2": 3.76, "asymmetry": 0.67, "isotope": "17O", "quadrupole_coupling_size_MHz": 2.33, "highest_NQR_line_MHz": 0.65}, "O3": {"Vzz_1e21_V_per_m2": -3.09, "asymmetry": 0.67, "isotope": "17O", "quadrupole_coupling_size_MHz": 1.91, "highest_NQR_line_MHz": 0.534}, "O4": {"Vzz_1e21_V_per_m2": 2.2, "asymmetry": 0.16, "isotope": "17O", "quadrupole_coupling_size_MHz": 1.36, "highest_NQR_line_MHz": 0.407}, "O5": {"Vzz_1e21_V_per_m2": -1.39, "asymmetry": 0.49, "isotope": "17O", "quadrupole_coupling_size_MHz": 0.859, "highest_NQR_line_MHz": 0.247}}}, "structure": {"cell": {"a": 3.809, "b": 21.263, "c": 6.447}, "sites": [["U", "4c", 0, 0.1439, 0.25], ["Nb", "4c", 0, 0.336, 0.25], ["Nb", "4c", 0, 0.9763, 0.25], ["O", "4c", 0, 0.2514, 0.25], ["O", "4c", 0, 0.4529, 0.25], ["O", "4c", 0, 0.8639, 0.25], ["O", "8f", 0, 0.051, 0.0638], ["O", "8f", 0, 0.3472, 0.5506]], "relaxed_in": "r²SCAN+U (U = 1 eV on uranium)", "starting_structure": "a measured one from the Crystallography Open Database"}, "ground_state": {"method": "r²SCAN+U", "program": "dft", "energy_above_hull_meV_per_atom": 0, "magnetic_order": "ferromagnetic", "kind_of_order_is_decided_in_this_method": false}, "notes_on_the_results": {"notes": ["In 10²¹ V/m², Vzz comes out as +25.5 (asymmetry 0.46) at U. That isn't given as a value, since the f shell may be partly filled, and this calculation can't be relied on for which of its orbitals are filled.", "By Löwdin's projections, Nb1's d orbitals hold 3.06 electrons, and dxy + dx²−y² − (dxz + dyz)/2 − dz² is −0.02, with z along the axis of Vzz; Nb2's d orbitals hold 2.96 electrons, and dxy + dx²−y² − (dxz + dyz)/2 − dz² is +0.03, with z along the axis of Vzz. These counts move charge from anions to cations, so they compare only between sites with like neighbours, and to about 0.03 electron. A positive imbalance makes Vzz more positive, but uneven p orbitals, which aren't counted, often outweigh it.", "At O1, O2, O3, O4 and O5, a coarser mesh of k-points may change the gradient by up to a quarter, or by 0.04 × 10²¹ V/m² where it is small.", "The remaining notes are on the crystal's structure and ground state.", "The magnetic order is undecided, since the lowest states are too close to rank with confidence.", "The gap depends on the order: in r²SCAN+U and on the same k-points, another state, with opposed spins and no net moment, has a gap of 0.35 eV.", "The electrons with a U may settle in several states, and this is the lowest that a search found in this cell.", "The crystal comes out as a metal with its U, which suits insulators: a U favours moments, and an order of charges or orbitals that would open a gap can be missed."]}, "run_times": {"this_property": ["r²SCAN+U single point with electric field gradients, 2 runs (20 atoms, spin-polarised): 46 s (360 k-points) and 88 s (800 k-points) on 16 vCPUs (AMD EPYC).", "r²SCAN+U single point (20 atoms, 360 k-points, spin-polarised): 52 s on 16 vCPUs (AMD EPYC).", "Together these used 50 vCPU-minutes."]}}